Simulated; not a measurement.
{"formula": "RhSnS4", "space_group": "C2/m", "property": "Mössbauer parameters", "of": {"nucleus": "119Sn"}, "method": {"name": "r²SCAN+rVV10", "program": "dft", "known_error": "In our tests its isomer shifts missed 27 measured ones by 0.12 mm/s on average, and its splittings were typically a quarter off, and too large for tin(II)."}, "notes": ["The parameters are for atoms at rest. Velocities are for the γ ray of 23.87 keV. The splitting has the sign of eQVzz, for the excited level's tabulated quadrupole moment Q of −132 mb (Stone, IAEA, INDC(NDS)-0833, 2021).", "The isomer shift is against CaSnO₃ or SnO₂, from the density at the nucleus by a straight line that is fitted to the measured shifts of 27 sites. How well it ranks similar crystals hasn't been tested.", "Spin–orbit coupling is left out, which can move the gradients at and beside Sn. In our tests it moved some heavy elements' by next to nothing, and Bi's in Bi₂Se₃ by over half.", "Where the asymmetry is near 1, the signs and Vzz's axis say little."], "values": {"sites": {"Sn": {"isomer_shift_mm_per_s": 1.45, "quadrupole_splitting_mm_per_s": 0.55, "Vzz_1e21_V_per_m2": -5.84, "asymmetry": 0.94, "Vzz_axis": "at 40° to its shortest bond (to S)"}}}, "structure": {"cell": {"a": 10.99, "b": 3.549, "c": 6.312, "beta": 103.25}, "sites": [["Rh", "2a", 0, 0, 0], ["Sn", "2d", 0, 0.5, 0.5], ["S", "4i", 0.1284, 0, 0.3554], ["S", "4i", 0.3804, 0, 0.1]], "relaxed_in": "r²SCAN+rVV10", "starting_structure": "a calculated one from the Alexandria database"}, "ground_state": {"method": "r²SCAN+rVV10", "program": "dft", "energy_above_hull_meV_per_atom": 104, "magnetic_order": "none"}, "notes_on_the_results": {"notes": ["By Löwdin's projections, Sn's valence shell holds 1.24 s and 1.97 p electrons, of which the p orbital along the axis of Vzz holds 0.69 electrons, and the two across it 0.64 each on average. These counts move charge from anions to cations, so they compare only between sites with like neighbours, and to about 0.03 electron. In our tests an imbalance of under 0.2 electron followed the gradient poorly. In a few test crystals an s electron was worth about +3.6 mm/s of shift, and a p electron −0.4."]}, "run_times": {"this_property": ["r²SCAN+rVV10 single point with electric field gradients, 2 runs (6 atoms): 12 s (1,600 k-points) and 17 s (3,456 k-points) on 16 vCPUs (AMD EPYC).", "r²SCAN+rVV10 single point (6 atoms, 784 k-points): 11 s on 16 vCPUs (Intel Xeon).", "Together these used 11 vCPU-minutes."]}}